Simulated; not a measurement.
{"formula": "Pd6Pt2Ge", "space_group": "P-1", "property": "orbital make-up of the electronic states", "method": {"name": "r²SCAN, with Löwdin's projections of the states", "program": "our DFT code", "known_error": "In our tests on 61 crystals, our DFT code and VASP agreed within 0.05 eV on a centre and 1 point on a share nine times in ten, but another choice of orbitals often changes a share by 10 to 60% of itself, and typically moves a centre by 0.1 eV, or by 0.3 for an early metal's d and 0.7 for a metal's p."}, "notes": ["Our DFT code projects the states on free atoms' orbitals, made orthogonal by Löwdin's method, and our own script averages over energy, so counts and shares are approximate.", "A shell's centre is the mean energy of the middle 80% of its filled states, over all its element's atoms, and its marks are the means around their 10% and 90% points. Its count includes its share of the bonds, so a formally empty shell has one too.", "Energies are from the Fermi level, and states are counted down to −12 eV, or −17 for Ge 4s and Ge 4p. A shell may have gaps between its marks, so its centre is a mean and needn't be a level. Weight in a distant band can pull a mark far out, and the centre too.", "Densities of states are of both spins, and are converged to about 5%, except beside narrow peaks and in dips. Those at the Fermi level are averaged over about 0.1 eV, so beside a steep edge they take in its tail.", "The rest of the states lies in shells that aren't named, such as most elements' outer s, or in no orbital, as between the atoms. Most metals' empty p shells aren't projected on, so their neighbours' counts and shares take in part of that weight.", "These states are calculated without spin–orbit coupling, which would split Pt 5d."], "values": {"filled_shells": {"Pd 4d": {"electrons_per_atom": 9.3, "centre_eV": -2.63, "lower_mark_eV": -4.9, "upper_mark_eV": -0.6}, "Pt 5d": {"electrons_per_atom": 9.0, "centre_eV": -3.16, "lower_mark_eV": -5.4, "upper_mark_eV": -0.6}, "Ge 4s": {"electrons_per_atom": 1.4, "centre_eV": -9.28, "lower_mark_eV": -10.5, "upper_mark_eV": -2.4}, "Ge 4p": {"electrons_per_atom": 2.6, "centre_eV": -4.57, "lower_mark_eV": -6.6, "upper_mark_eV": -1.4}}, "states_at_the_fermi_level_per_eV_per_atom": 1.14, "mean_states_per_eV_per_atom_in_ranges_from_the_fermi_level": {"−1.5 to 0 eV": 1.51, "−0.3 to 0 eV": 1.49, "0 to 0.3 eV": 0.7, "0 to 1.5 eV": 0.42}, "shares_at_the_fermi_level_percent": {"Pd 4d": 65, "Pt 5d": 27, "Ge 4p": 2, "Ge 4s": 2, "the rest": 5}, "states_at_the_fermi_level_per_eV_per_atom_of_its_element": {"Pd 4d": 1.11, "Pt 5d": 1.36, "Ge 4s": 0.17, "Ge 4p": 0.18}}, "structure": {"cell": {"a": 4.732, "b": 4.81, "c": 6.348, "alpha": 81.19, "beta": 73.09, "gamma": 77.77}, "sites": [["Pd", "2i", 0.1083, 0.2208, 0.5534], ["Pd", "2i", 0.329, 0.6679, 0.6704], ["Pd", "2i", 0.4589, 0.896, 0.2166], ["Pt", "2i", 0.2182, 0.4635, 0.1105], ["Ge", "1a", 0, 0, 0]], "relaxed_in": "r²SCAN", "starting_structure": "a calculated one from the Alexandria database"}, "ground_state": {"method": "r²SCAN", "program": "our DFT code", "energy_above_hull_meV_per_atom": 69, "magnetic_order": "none"}, "notes_on_the_results": {"notes": ["Within 1.5 eV of the Fermi level the density of states, per eV and atom and averaged over about 0.1 eV, is highest (1.70) at −0.35 eV. Within 1.5 eV of the Fermi level it is lowest (0.28) at the upper end of that range."]}, "run_times": {"this_property": ["Our DFT code, r²SCAN single point with density of states (9 atoms, 384 k-points, 2,310-point k-mesh for the density of states): 90 s on 16 vCPUs (AMD EPYC)."]}}